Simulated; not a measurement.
{"property": "core-level binding energies and their shifts (XPS)", "surface": "bare CoSi₂(111), ending in a Si–Co–Si trilayer", "species": "AcOH (acetic acid), after a reaction on the surface. It is split into C2H3O (bonded to the surface's Co and Si) and OH (bonded to the surface's Si). Within the adsorbate 1 C–O bond opened.", "structure_from": "r²SCAN+rVV10 in our DFT code relaxed it, after a search with a learned potential. That search was for the whole adsorbate and met this product on the way, so other products may lie lower, and the barrier to it wasn't calculated. In that functional it lies at -1.93 eV from the clean slab and the free adsorbate.", "series": ["Core levels of the products of the adsorption of the carboxylic acids, RCOOH, on bare CoSi₂(111), ending in a Si–Co–Si trilayer, changing the group R", "Core levels of the products of the adsorption of AcOH on bare silicides and aluminides, changing the compound"], "slab": "The slab was cut from the bulk crystal, with 3 Si–Co–Si trilayers. The lowest is held at the bulk's places. Here its cell has 54 Si, 27 Co, 2 C, 2 O and 4 H in all, on 1.10 nm², which makes 0.91 of the added species per nm².", "definition": "A binding energy is the energy that takes one electron out of that atom's core shell, with the other electrons relaxed and the nuclei held, as in the main line of an X-ray photoelectron spectrum (XPS). It counts from the Fermi level. For a shift from a gas, the clean face's work function is added. A shift is this line less the other, so that a positive one is a higher binding energy. Its initial-state part is the change in the depth of the shell's Kohn–Sham level without a hole, and its final-state part is the rest, which is negative where the hole is better screened. Satellites, multiplets and vibrations are left out.", "method": "Plane-wave PAW DFT in VASP 6.6.1, in r²SCAN, RPBE and PBEsol, all on that one structure, with a cutoff of 450 eV, real-space projectors, Gaussian smearing of 0.15 eV, a shifted 3×3 mesh, and the Coulomb kernel cut off across the vacuum. The PAW files are Si_GW, Co, C, O and H. Each energy is the difference of two self-consistent total energies, with and without the hole (ΔSCF). The hole is spherical and has no spin, and the rest of the core is frozen. The runs have no spin. The electron goes to the Fermi level. Our own classical correction, for a charge and its mirror image with the calculated dipole, takes out the repulsion of the hole's periodic images. Charges are Bader's, from critic2, and count the hole's own. They're only a rough guide to a shift, since a hole makes its atom's basin swell, and the border between two atoms of one element moves easily. So a species' gain of Bader electrons overstates what the hole draws from the slab, most of all where its atom is bonded to the surface. A bond here is a distance within about 0.4 Å of the sum of two covalent radii.", "scale": "The calculation gives only differences, so each functional is made to match one measured line of each element, which no shift depends on: O 1s at 539.9 eV in H2O gas (as given by Ozaki et al., 2016); C 1s at 290.84 eV in CH4 gas (as given by Wang and Chong, 2025); Co 2p3/2 at 778.06 eV from the Fermi level in CoTe₂ (as given by Shelke et al., 2025); Si 2p3/2 at 107.1 eV in SiH4 gas (our estimate from the 107.3 eV that Ozaki et al., 2016 give for Si 2p, which we take for the doublet's centre).", "known_errors": "Our lab check was on faces of metals, clean and with atoms or small molecules. r²SCAN missed 19 measured shifts of the substrate's own top atoms by 0.07 eV on average, or 20% of their mean size (RPBE by 0.06 eV and PBEsol by 0.06 eV), and by 0.1 at most, and had the right sign in 15 of the 15 of 0.2 eV or more. It missed 34 binding energies by 0.20 eV on average, or 0.05% (RPBE by 0.26 eV and PBEsol by 0.27 eV), and by 0.7 at most. In a change of those from one species or surface to another it missed by 0.29 eV, or 23% of the changes' mean size. That met our own marks. It had no case like this one, with such a species on this sort of substrate, so these values' errors may be larger. The scale of Co is set in a metallic crystal, and carries over to other materials less well. On such scales r²SCAN's binding energies of gases were off from measurements by -0.1 to +0.1 eV for Sn, -1.2 to -0.3 eV for Ti, -1.1 to -0.3 eV for Cr, +0.3 to +0.4 eV for Fe and +0.2 to +0.9 eV for Co (at most 0.3%), and no other element was tested. A distance between such a line and another element's has that error too, and shifts between like compounds should be surer. On the molecules by which we chose the PAW files, r²SCAN's shifts differed on average from those of all-electron PySCF, whose whole core relaxes, by 0.03 eV for O (2%; 8 molecules; 0.05 eV in the final-state part alone), 0.05 eV for C (1%; 10 molecules; 0.03 eV in the final-state part alone), 0.04 eV for Co (5%; 2 molecules; 0.17 eV in the final-state part alone) and 0.18 eV for Si (7%; 6 molecules; 0.11 eV in the final-state part alone). In tests on Al, Cu or Ru, a line moved by 0.02 eV on average and 0.07 at most with the holes twice as far apart, at the same coverage (6 holes, in PBEsol); by 0.01 eV on average and 0.02 at most with a finer k-mesh (6 holes, in PBEsol); by 0.04 eV on average and 0.14 at most with a cutoff of 600 eV and exact projectors (6 holes, in r²SCAN). At the top of a tall species the holes' distance moved one by 0.11 eV. No thicker slab of a metal was tested. No shift of a surface species from a free molecule was checked against measurements, and such a one also has the error of the face's vacuum level. The lines are for this coverage, and include the field of the species in the other cells. In three PBEsol tests outside metals, a quarter of the coverage moved a line by 0.14 to 0.37 eV, or 14 to 27% of the species' change to the vacuum level. A line also depends on its structure: bonds 0.02 Å shorter moved one molecule's Hf 4f by 0.22 eV.", "substrate": {"about": "Its own lines are of a hole in a supercell of 81 atoms of the bulk crystal, at the slab's calculated lattice. The scales' crystals have lattices of their own, so even a pure metal's line can differ a little from the one that sets its scale.", "binding_energy_eV": {"Co 2p3/2": {"r²SCAN": 778.54, "RPBE": 778.61, "PBEsol": 778.59}, "Si 2p3/2": {"r²SCAN": 99.39, "RPBE": 99.5, "PBEsol": 99.58}}, "clean_face's_work_function_eV": {"r²SCAN": 5.29, "RPBE": 5.06, "PBEsol": 5.2}, "work_function_with_the_species_in_r²SCAN_eV": 4.74}, "lines": [{"line": "O 1s", "atom": "O1", "which_is": "O in C2H3O, bonded to C, and to Si of the surface", "atoms_like_it_with_itself": 1, "bond_lengths_ang": {"C": [1.32], "surface Si": [1.75]}, "height_over_the_clean_face's_outermost_heavy_atom_ang": 1.6, "binding_energy_eV": {"r²SCAN": 531.72, "RPBE": 531.71, "PBEsol": 531.84}, "shifts": [{"from": "free AcOH's O bonded to C", "eV": {"r²SCAN": -1.18, "RPBE": -1.33, "PBEsol": -1.22}, "initial-state_part_in_r²SCAN_eV": 2.5, "final-state_part_in_r²SCAN_eV": -3.68}], "in_r²SCAN": {"bader_charge_without_and_with_the_hole_e": [-1.33, -0.83], "species'_gain_of_bader_electrons_with_the_hole": 0.7, "correction_for_the_hole's_images_already_included_eV": -0.01}}, {"line": "C 1s", "atom": "C2", "which_is": "C in C2H3O, bonded to O and C, and to Co of the surface", "atoms_like_it_with_itself": 1, "bond_lengths_ang": {"O": [1.32], "C": [1.49], "surface Co": [1.87]}, "height_over_the_clean_face's_outermost_heavy_atom_ang": 1.4, "binding_energy_eV": {"r²SCAN": 285.15, "RPBE": 285.08, "PBEsol": 285.28}, "shifts": [{"from": "free AcOH's C bonded to 2 O and C", "eV": {"r²SCAN": -4.82, "RPBE": -4.83, "PBEsol": -4.68}, "initial-state_part_in_r²SCAN_eV": 0.22, "final-state_part_in_r²SCAN_eV": -5.04}], "in_r²SCAN": {"bader_charge_without_and_with_the_hole_e": [0.47, -0.38], "species'_gain_of_bader_electrons_with_the_hole": 1.12, "correction_for_the_hole's_images_already_included_eV": 0.0}}, {"line": "O 1s", "atom": "O3", "which_is": "O in OH, bonded to H, and to Si of the surface", "atoms_like_it_with_itself": 1, "bond_lengths_ang": {"H": [0.97], "surface Si": [1.66]}, "height_over_the_clean_face's_outermost_heavy_atom_ang": 1.6, "binding_energy_eV": {"r²SCAN": 531.22, "RPBE": 531.21, "PBEsol": 531.29}, "shifts": [{"from": "free AcOH's O bonded to H and C", "eV": {"r²SCAN": -3.62, "RPBE": -3.75, "PBEsol": -3.65}, "initial-state_part_in_r²SCAN_eV": -0.32, "final-state_part_in_r²SCAN_eV": -3.3}], "in_r²SCAN": {"bader_charge_without_and_with_the_hole_e": [-1.43, -0.9], "species'_gain_of_bader_electrons_with_the_hole": 0.39, "correction_for_the_hole's_images_already_included_eV": -0.01}}, {"line": "C 1s", "atom": "C4", "which_is": "C in C2H3O, bonded to 3 H and C", "atoms_like_it_with_itself": 1, "bond_lengths_ang": {"H": [1.09, 1.09, 1.1], "C": [1.49]}, "height_over_the_clean_face's_outermost_heavy_atom_ang": 2.6, "binding_energy_eV": {"r²SCAN": 284.35, "RPBE": 284.4, "PBEsol": 284.4}, "shifts": [{"from": "free AcOH's C bonded to 3 H and C", "eV": {"r²SCAN": -1.93, "RPBE": -2.03, "PBEsol": -1.96}, "initial-state_part_in_r²SCAN_eV": 0.56, "final-state_part_in_r²SCAN_eV": -2.49}], "in_r²SCAN": {"bader_charge_without_and_with_the_hole_e": [-0.02, -1.13], "species'_gain_of_bader_electrons_with_the_hole": 0.59, "correction_for_the_hole's_images_already_included_eV": -0.08}}, {"line": "Co 2p3/2", "atom": "Co5", "which_is": "surface Co bonded to 7 Si, and to C of the species", "atoms_like_it_with_itself": 1, "bond_lengths_ang": {"Si": "2.26 to 2.44", "species C": [1.87]}, "height_over_the_clean_face's_outermost_heavy_atom_ang": -0.4, "binding_energy_eV": {"r²SCAN": 778.94, "RPBE": 778.97, "PBEsol": 778.96}, "shifts": [{"from": "the substrate's own line", "eV": {"r²SCAN": 0.4, "RPBE": 0.37, "PBEsol": 0.37}, "initial-state_part_in_r²SCAN_eV": 0.45, "final-state_part_in_r²SCAN_eV": -0.05}], "in_r²SCAN": {"bader_charge_without_and_with_the_hole_e": [-0.82, -0.62], "correction_for_the_hole's_images_already_included_eV": 0.0}}, {"line": "Si 2p3/2", "atom": "Si6", "which_is": "surface Si bonded to 3 Co and 2 Si, and to O of the species", "atoms_like_it_with_itself": 1, "bond_lengths_ang": {"Co": [2.26, 2.29, 2.32], "Si": [2.57, 2.59], "species O": [1.66]}, "height_over_the_clean_face's_outermost_heavy_atom_ang": 0.0, "binding_energy_eV": {"r²SCAN": 99.67, "RPBE": 99.74, "PBEsol": 99.82}, "shifts": [{"from": "the substrate's own line", "eV": {"r²SCAN": 0.28, "RPBE": 0.25, "PBEsol": 0.24}, "initial-state_part_in_r²SCAN_eV": 0.14, "final-state_part_in_r²SCAN_eV": 0.14}], "in_r²SCAN": {"bader_charge_without_and_with_the_hole_e": [1.27, 0.46], "correction_for_the_hole's_images_already_included_eV": 0.0}}, {"line": "Si 2p3/2", "atom": "Si7", "which_is": "surface Si bonded to 3 Co and 3 Si, and to O of the species", "atoms_like_it_with_itself": 1, "bond_lengths_ang": {"Co": [2.23, 2.24, 2.34], "Si": [2.54, 2.56, 2.58], "species O": [1.75]}, "height_over_the_clean_face's_outermost_heavy_atom_ang": -0.1, "binding_energy_eV": {"r²SCAN": 99.73, "RPBE": 99.79, "PBEsol": 99.86}, "shifts": [{"from": "the substrate's own line", "eV": {"r²SCAN": 0.34, "RPBE": 0.29, "PBEsol": 0.29}, "initial-state_part_in_r²SCAN_eV": 0.28, "final-state_part_in_r²SCAN_eV": 0.06}], "in_r²SCAN": {"bader_charge_without_and_with_the_hole_e": [1.13, 0.27], "correction_for_the_hole's_images_already_included_eV": 0.0}}], "agreement_of_the_functionals": {"shifts_whose_sign_they_agree_on": 7, "shifts_whose_sign_they_disagree_on": 0, "their_mean_span": "0.10 eV, or 5% of the shifts' mean size"}, "clean_face's_top_atoms'_binding_energies_in_r²SCAN_eV": ["Si bonded to 3 Co and 3 Si, 0.0 Å deep: 98.54", "Co bonded to 7 Si, 0.7 Å deep: 778.24", "Si bonded to 4 Co and 3 Si, 1.4 Å deep: 99.23", "Si bonded to 4 Co, 2.9 Å deep: 99.33"], "structure": {"about": "In Å, with z along the outward normal. The atoms with lines are numbered, and the rest of the species and the slab's nearest atoms follow.", "cell_ang": [[11.259, 0.0, 0.0], [-5.629, 9.75, 0.0], [0.0, 0.0, 21.0]], "atoms": ["O1 0.00 0.00 0.00", "C2 0.03 -1.30 -0.24", "O3 -2.38 -2.82 0.04", "C4 0.20 -2.08 1.02", "Co5 -0.05 -1.75 -2.04", "Si6 -1.98 -2.82 -1.57", "Si7 -0.04 0.56 -1.66", "H 0.13 -3.15 0.85", "H -0.54 -1.76 1.75", "H 1.19 -1.84 1.42", "H -3.16 -3.36 0.25", "Co 1.83 1.55 -2.37", "Co -1.92 1.56 -2.35", "Si 1.90 -2.81 -1.62", "Co -1.92 -4.96 -2.37", "Co -3.83 -1.68 -2.40", "Si -0.04 -3.86 -3.03", "Si -1.89 -0.64 -2.97", "Si 1.79 -0.63 -3.04", "Si -0.06 -1.71 -4.49", "Si -0.05 2.69 -3.06", "Si -3.80 -3.86 -3.05", "Si -5.72 -2.76 -1.66", "Si 1.84 3.70 -1.67"]}, "run_times": ["the ground state of a slab in VASP, in PBEsol and then RPBE and then r²SCAN (89 atoms): 1,155 s on 16 vCPUs (AMD EPYC).", "a core hole of a slab in VASP, in PBEsol and then RPBE and then r²SCAN, 7 runs (89 atoms): 1,273 to 2,029 s each on 16 vCPUs (AMD EPYC)."]}